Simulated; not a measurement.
{"formula": "Sr3Y4Te8", "space_group": "C2/m", "property": "electric field gradients and quadrupole couplings", "method": {"name": "r²SCAN+rVV10", "program": "dft", "known_error": "In our tests on 74 crystals, 83 quadrupole couplings of various elements lay typically 10% from the measured ones, and within 25% four times in five, though small ones can be far off."}, "notes": ["The gradients are for atoms at rest. Vzz is the tensor's principal value of largest size. A coupling is the size of eQVzz/h, for the isotope's tabulated quadrupole moment Q (Stone, IAEA, INDC(NDS)-0833, 2021). A site's number counts its element's sites in the structure's order.", "Spin–orbit coupling is left out, which can move the gradients at and beside Te. In our tests it moved some heavy elements' by next to nothing, and Bi's in Bi₂Se₃ by over half."], "caution": "Some of these results are doubtful; see the notes after them.", "structure": {"cell": {"a": 12.645, "b": 12.675, "c": 8.872, "beta": 134.29}, "sites": [["Sr", "2a", 0, 0, 0], ["Sr", "4e", 0.25, 0.25, 0], ["Y", "2b", 0, 0.5, 0], ["Y", "2d", 0, 0.5, 0.5], ["Y", "4f", 0.25, 0.25, 0.5], ["Te", "4g", 0, 0.2561, 0], ["Te", "4h", 0, 0.253, 0.5], ["Te", "4i", 0.257, 0, 0.5127], ["Te", "4i", 0.2635, 0, 0.0116]], "relaxed_in": "r²SCAN+rVV10", "starting_structure": "a guess, made by putting other elements into a known structure and scaling its cell"}, "values": {"sites": {"Sr1": {"Vzz_1e21_V_per_m2": -0.67, "asymmetry": 0.71, "Vzz_axis": "towards a neighbouring Te", "isotope": "87Sr", "quadrupole_coupling_size_MHz": 4.94, "highest_NQR_line_MHz": 0.789}, "Sr2": {"Vzz_1e21_V_per_m2": 0.96, "asymmetry": 0.57, "Vzz_axis": "towards a neighbouring Te", "isotope": "87Sr", "quadrupole_coupling_size_MHz": 7.08, "highest_NQR_line_MHz": 1.15}, "Y1": {"Vzz_1e21_V_per_m2": -1.54, "asymmetry": 0.52}, "Y2": {"Vzz_1e21_V_per_m2": 1.53, "asymmetry": 0.96}, "Y3": {"Vzz_1e21_V_per_m2": 0.74, "asymmetry": 0.99}, "Te1": {"Vzz_1e21_V_per_m2": -11.1, "asymmetry": 0.94}, "Te2": {"Vzz_1e21_V_per_m2": 11.3, "asymmetry": 0.7}, "Te3": {"Vzz_1e21_V_per_m2": 7.38, "asymmetry": 0.41}, "Te4": {"Vzz_1e21_V_per_m2": -5.97, "asymmetry": 0.72}}}, "ground_state": {"method": "r²SCAN+rVV10", "program": "dft", "energy_above_hull_meV_per_atom": 61, "magnetic_order": "none"}, "notes_on_the_results": {"notes": ["At Sr1, a coarser mesh of k-points changes the gradient by 6%.", "At Y1, Y2, Y3, Te1, Te2, Te3 and Te4, a coarser mesh of k-points may change the gradient by up to a quarter, or by 0.04 × 10²¹ V/m² where it is small.", "Where the asymmetry is near 1, Vzz's sign and axis say little."]}, "run_times": {"this_property": ["r²SCAN+rVV10 single point with electric field gradients, 2 runs (15 atoms): 40 s (192 k-points) and 53 s (7×7×7 k-mesh) on 16 vCPUs (Intel Xeon)."]}}